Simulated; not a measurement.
{"material": "β-Al₀.₇₅In₀.₅Ga₀.₇₅O₃/β-Ga₂O₃ on β-Al₀.₇₅In₀.₅Ga₀.₇₅O₃(010)", "family": "junctions of β-Ga₂O₃'s alloys", "design": {"substrate": "beta-Al0.75In0.5Ga0.75O3", "face": "010", "first": "beta-Al0.75In0.5Ga0.75O3", "second": "beta-Ga2O3"}, "junction": "β-Al₀.₇₅In₀.₅Ga₀.₇₅O₃/β-Ga₂O₃ on β-Al₀.₇₅In₀.₅Ga₀.₇₅O₃(010)", "structure": "β-gallia", "substrate": "β-Al₀.₇₅In₀.₅Ga₀.₇₅O₃", "face": "(010)", "method": {"program": "dft", "version": "0.2.0 for most permittivities and relaxations of superlattices", "settings": "PAW at 520 eV. Each layer is relaxed in r²SCAN as a strained bulk crystal. Its band edges are those of a dielectric-dependent hybrid, which is PBE0 with its share of exact exchange set once to the inverse of the layer's electronic permittivity in r²SCAN. r²SCAN adds the shifts from a finer k-mesh and from spin–orbit coupling. The potentials at the atoms of an r²SCAN superlattice line up the two layers, whose middles are held while the interfaces relax, and the barriers are the mean of its two interfaces'."}, "check_against_measurements": {"summary": "The barrier for electrons was compared with 10 measured junctions of β-(Al,Ga)₂O₃ on β-Ga₂O₃ (Bhuiyan et al., 2020, 2021 and 2023; Wakabayashi et al., 2018), each a valence offset from photoemission plus measured gaps, with up to 52% Al, which was rounded to eighths. Its mean error was 0.07 eV in a value and 0.12 eV in a change between two junctions, but nine of the ten come from one laboratory and are uncertain by 0.15 to 0.2 eV, and four are on (100), which isn't offered here since its calculated value depends by up to 0.2 eV on where the alloy's cell is cut. The barrier for holes, on which the type of alignment rests, failed its check, and the face's effect, alloys with In or more Al, other substrates and the gaps are unchecked.", "properties": {"barrier for electrons": {"bar": "met", "least_change_taken_as_resolved": "0.2 eV"}}, "failed": {"barrier for holes": "an error in a change of 0.133 eV, against a bar of 0.06 and 0.125 for predicting no change"}}, "warnings": "An alloy is one small ordered cell, the interfaces are undoped, and the atoms don't vibrate. Whether a layer could be grown, or would relax its strain, separate or take another structure, is untested.", "definitions": "The barrier for electrons is the second layer's conduction edge less the first's, and that for holes is the first's valence edge less the second's. Of the four methods, the last is the result, and the only one that the check against measurements speaks of. The substrate only sets the lattice in the plane. Strain is positive under tension, against a lattice that in an alloy is interpolated linearly between calculated ones.", "barriers_from_the_first_layer_into_the_second_eV": {"r²SCAN": {"electrons": -0.07, "holes": 0.11}, "HSE06": {"electrons": 0.002, "holes": 0.113}, "dielectric-dependent hybrid": {"electrons": -0.065, "holes": -0.02}, "that hybrid with spin–orbit coupling": {"electrons": -0.065, "holes": -0.021}}, "calculated_alignment": "between straddling and staggered, as one barrier is under 0.1 eV", "layers": [{"material": "β-Al₀.₇₅In₀.₅Ga₀.₇₅O₃", "is_an_ordered_model_of_an_alloy": true, "strains_along_the_cell_vectors_in_the_plane_percent": [0.0, 0.0], "principal_strains_in_the_plane_percent": [-0.0, -0.0], "strain_along_the_growth_percent": 0.17, "mean_bonds_A": {"In–O": 2.14, "Al–O": 1.977, "Al–O in tetrahedra": 1.801, "Ga–O in tetrahedra": 1.841}, "electronic_permittivity_r2scan": 3.53, "share_of_exact_exchange": 0.283, "orbitals_of_the_edges_r2scan": {"valence": {"O 2p": 0.987, "Ga 3d": 0.006}, "conduction": {"O 2s": 0.272, "O 2p": 0.107, "In 5s": 0.233, "In 5p": 0.015, "Al 3s": 0.092, "Al 3p": 0.006, "Ga 4s": 0.269, "Ga 4p": 0.006}}, "gap_eV": {"r²SCAN": 2.837, "HSE06": 3.904, "dielectric-dependent hybrid": 4.951, "that hybrid with spin–orbit coupling": 4.952}, "structure_before_relaxing_A": {"symbols": ["O", "O", "O", "O", "O", "O", "O", "O", "O", "O", "O", "O", "In", "In", "Al", "Al", "Al", "Ga", "Ga", "Ga"], "cell": [[5.843, 0.0, 0.0], [-2.785182, 12.134466, 0.0], [0.0, 0.0, 3.084]], "positions": [[0.183175, 2.002187, 0.0], [2.807772, 2.099263, 0.0], [0.1202, 6.018695, 0.0], [2.937617, 6.115771, 0.0], [0.250045, 10.035203, 0.0], [2.874643, 10.132279, 0.0], [4.330208, 0.048538, 1.542], [1.642636, 3.96797, 1.542], [4.267234, 4.065046, 1.542], [-1.209416, 8.06942, 1.542], [1.415181, 8.166495, 1.542], [-1.272391, 12.085928, 1.542], [3.061336, 4.125718, 0.0], [-0.003518, 8.008747, 0.0], [1.389073, 1.941515, 1.542], [1.668745, 10.192951, 1.542], [4.394519, 1.092102, 0.0], [-1.336701, 11.042364, 0.0], [0.05589, 4.975131, 1.542], [3.001927, 7.159335, 1.542]]}, "structure_after_relaxing_A": {"symbols": ["O", "O", "O", "O", "O", "O", "O", "O", "O", "O", "O", "O", "In", "In", "Al", "Al", "Al", "Ga", "Ga", "Ga"], "cell": [[5.843, 0.0, 0.0], [-2.785182, 12.134466, 0.0], [0.0, 0.0, 3.089326]], "positions": [[0.156553, 1.780875, 0.0], [2.770455, 1.880979, 0.0], [0.160656, 5.903106, -0.0], [2.922515, 6.222724, 0.0], [0.339888, 10.239268, -0.0], [2.839329, 10.331054, 0.0], [4.353177, 0.104143, 1.544663], [1.488646, 3.723002, 1.544663], [4.35966, 3.972477, 1.544663], [-1.295361, 8.178951, 1.544663], [1.567561, 8.394303, 1.544663], [-1.289846, 12.094337, 1.544663], [2.984596, 4.045215, 0.0], [0.086758, 8.065407, -0.0], [1.306694, 1.776516, 1.544663], [1.713307, 10.384238, 1.544663], [4.373622, 1.010525, 0.0], [-1.327691, 11.105363, -0.0], [0.054679, 4.89508, 1.544663], [3.012977, 7.237094, 1.544663]]}}, {"material": "β-Ga₂O₃", "is_an_ordered_model_of_an_alloy": false, "strains_along_the_cell_vectors_in_the_plane_percent": [0.59, 1.6], "principal_strains_in_the_plane_percent": [0.32, 2.24], "strain_along_the_growth_percent": -0.82, "mean_bonds_A": {"Ga–O": 2.008, "Ga–O in tetrahedra": 1.851}, "electronic_permittivity_r2scan": 3.8, "share_of_exact_exchange": 0.263, "orbitals_of_the_edges_r2scan": {"valence": {"O 2p": 0.985, "Ga 4p": 0.006, "Ga 3d": 0.007}, "conduction": {"O 2s": 0.313, "O 2p": 0.009, "Ga 4s": 0.662, "Ga 4p": 0.016}}, "gap_eV": {"r²SCAN": 2.876, "HSE06": 4.019, "dielectric-dependent hybrid": 4.866, "that hybrid with spin–orbit coupling": 4.866}, "structure_before_relaxing_A": {"symbols": ["O", "O", "O", "O", "O", "O", "O", "O", "O", "O", "O", "O", "Ga", "Ga", "Ga", "Ga", "Ga", "Ga", "Ga", "Ga"], "cell": [[5.843, 0.0, 0.0], [-2.785182, 12.134466, 0.0], [0.0, 0.0, 3.015961]], "positions": [[0.183175, 2.002187, 0.0], [2.807772, 2.099263, 0.0], [0.1202, 6.018695, 0.0], [2.937617, 6.115771, 0.0], [0.250045, 10.035203, 0.0], [2.874643, 10.132279, 0.0], [4.330208, 0.048538, 1.50798], [1.642636, 3.96797, 1.50798], [4.267234, 4.065046, 1.50798], [-1.209416, 8.06942, 1.50798], [1.415181, 8.166495, 1.50798], [-1.272391, 12.085928, 1.50798], [3.061336, 4.125718, 0.0], [-0.003518, 8.008747, 0.0], [1.389073, 1.941515, 1.50798], [1.668745, 10.192951, 1.50798], [4.394519, 1.092102, 0.0], [-1.336701, 11.042364, 0.0], [0.05589, 4.975131, 1.50798], [3.001927, 7.159335, 1.50798]]}, "structure_after_relaxing_A": {"symbols": ["O", "O", "O", "O", "O", "O", "O", "O", "O", "O", "O", "O", "Ga", "Ga", "Ga", "Ga", "Ga", "Ga", "Ga", "Ga"], "cell": [[5.843, 0.0, 0.0], [-2.785182, 12.134466, 0.0], [0.0, 0.0, 3.014116]], "positions": [[0.18099, 1.970762, 0.0], [2.820642, 2.111223, -0.0], [0.118287, 6.02848, 0.0], [2.93953, 6.105985, -0.0], [0.237175, 10.023243, 0.0], [2.876828, 10.163704, -0.0], [4.332121, 0.038752, 1.507058], [1.629766, 3.95601, 1.507058], [4.269419, 4.096471, 1.507058], [-1.211602, 8.037995, 1.507058], [1.428051, 8.178456, 1.507058], [-1.274304, 12.095713, 1.507058], [3.043526, 4.144857, 0.0], [0.014292, 7.989609, -0.0], [1.406883, 1.922376, 1.507058], [1.650934, 10.212089, 1.507058], [4.401121, 1.091081, -0.0], [-1.343304, 11.043385, 0.0], [0.049287, 4.976152, 1.507058], [3.00853, 7.158314, 1.507058]]}}], "superlattice": {"thicknesses_A": {"β-Al₀.₇₅In₀.₅Ga₀.₇₅O₃": 10.8, "β-Ga₂O₃": 10.5}, "atoms_held": [2, 5, 9, 12, 16, 19, 22, 25, 29, 32, 36, 39, 44, 47, 50, 53, 58, 61, 64, 67, 71, 74, 78, 81, 85, 88, 93, 96, 100, 103, 107, 110, 113, 116, 121, 124, 127, 130, 135, 138], "structure_before_relaxing_A": {"symbols": ["O", "O", "O", "O", "O", "O", "O", "O", "O", "O", "O", "O", "O", "O", "O", "O", "O", "O", "O", "O", "O", "O", "O", "O", "O", "O", "O", "O", "O", "O", "O", "O", "O", "O", "O", "O", "O", "O", "O", "O", "O", "O", "In", "In", "In", "In", "In", "In", "In", "Al", "Al", "Al", "Al", "Al", "Al", "Al", "Al", "Al", "Al", "Al", "Ga", "Ga", "Ga", "Ga", "Ga", "Ga", "Ga", "Ga", "Ga", "Ga", "O", "O", "O", "O", "O", "O", "O", "O", "O", "O", "O", "O", "O", "O", "O", "O", "O", "O", "O", "O", "O", "O", "O", "O", "O", "O", "O", "O", "O", "O", "O", "O", "O", "O", "O", "O", "O", "O", "O", "O", "O", "O", "Ga", "Ga", "Ga", "Ga", "Ga", "Ga", "Ga", "Ga", "Ga", "Ga", "Ga", "Ga", "Ga", "Ga", "Ga", "Ga", "Ga", "Ga", "Ga", "Ga", "Ga", "Ga", "Ga", "Ga", "Ga", "Ga", "Ga", "Ga"], "cell": [[5.843, 0.0, 0.0], [-2.785182, 12.134466, 0.0], [0.0, 0.0, 21.362047]], "positions": [[0.156553, 1.780875, 0.0], [0.156553, 1.780875, 3.089326], [0.156553, 1.780875, 6.178652], [0.156553, 1.780875, 9.267978], [2.770455, 1.880979, 3.089326], [2.770455, 1.880979, 6.178652], [2.770455, 1.880979, 9.267978], [0.160656, 5.903106, 0.0], [0.160656, 5.903106, 3.089326], [0.160656, 5.903106, 6.178652], [0.160656, 5.903106, 9.267978], [2.922515, 6.222724, 3.089326], [2.922515, 6.222724, 6.178652], [2.922515, 6.222724, 9.267978], [0.339888, 10.239268, 0.0], [0.339888, 10.239268, 3.089326], [0.339888, 10.239268, 6.178652], [0.339888, 10.239268, 9.267978], [2.839329, 10.331054, 3.089326], [2.839329, 10.331054, 6.178652], [2.839329, 10.331054, 9.267978], [4.353177, 0.104143, 1.544663], [4.353177, 0.104143, 4.633989], [4.353177, 0.104143, 7.723315], [1.488646, 3.723002, 1.544663], [1.488646, 3.723002, 4.633989], [1.488646, 3.723002, 7.723315], [1.488646, 3.723002, 10.812641], [4.35966, 3.972477, 1.544663], [4.35966, 3.972477, 4.633989], [4.35966, 3.972477, 7.723315], [-1.295361, 8.178951, 1.544663], [-1.295361, 8.178951, 4.633989], [-1.295361, 8.178951, 7.723315], [-1.295361, 8.178951, 10.812641], [1.567561, 8.394303, 1.544663], [1.567561, 8.394303, 4.633989], [1.567561, 8.394303, 7.723315], [-1.289846, 12.094337, 1.544663], [-1.289846, 12.094337, 4.633989], [-1.289846, 12.094337, 7.723315], [-1.289846, 12.094337, 10.812641], [2.984596, 4.045215, 0.0], [2.984596, 4.045215, 3.089326], [2.984596, 4.045215, 6.178652], [2.984596, 4.045215, 9.267978], [0.086758, 8.065407, 3.089326], [0.086758, 8.065407, 6.178652], [0.086758, 8.065407, 9.267978], [1.306694, 1.776516, 1.544663], [1.306694, 1.776516, 4.633989], [1.306694, 1.776516, 7.723315], [1.713307, 10.384238, 1.544663], [1.713307, 10.384238, 4.633989], [1.713307, 10.384238, 7.723315], [1.713307, 10.384238, 10.812641], [4.373622, 1.010525, 0.0], [4.373622, 1.010525, 3.089326], [4.373622, 1.010525, 6.178652], [4.373622, 1.010525, 9.267978], [-1.327691, 11.105363, 3.089326], [-1.327691, 11.105363, 6.178652], [-1.327691, 11.105363, 9.267978], [0.054679, 4.89508, 1.544663], [0.054679, 4.89508, 4.633989], [0.054679, 4.89508, 7.723315], [3.012977, 7.237094, 1.544663], [3.012977, 7.237094, 4.633989], [3.012977, 7.237094, 7.723315], [3.012977, 7.237094, 10.812641], [0.18099, 1.970762, 12.319699], [0.18099, 1.970762, 15.333815], [0.18099, 1.970762, 18.347931], [2.820642, 2.111223, 12.319699], [2.820642, 2.111223, 15.333815], [2.820642, 2.111223, 18.347931], [2.820642, 2.111223, 0.0], [0.118287, 6.02848, 12.319699], [0.118287, 6.02848, 15.333815], [0.118287, 6.02848, 18.347931], [2.93953, 6.105985, 12.319699], [2.93953, 6.105985, 15.333815], [2.93953, 6.105985, 18.347931], [2.93953, 6.105985, 0.0], [0.237175, 10.023243, 12.319699], [0.237175, 10.023243, 15.333815], [0.237175, 10.023243, 18.347931], [2.876828, 10.163704, 12.319699], [2.876828, 10.163704, 15.333815], [2.876828, 10.163704, 18.347931], [2.876828, 10.163704, 0.0], [4.332121, 0.038752, 10.812641], [4.332121, 0.038752, 13.826757], [4.332121, 0.038752, 16.840873], [4.332121, 0.038752, 19.854989], [1.629766, 3.95601, 13.826757], [1.629766, 3.95601, 16.840873], [1.629766, 3.95601, 19.854989], [4.269419, 4.096471, 10.812641], [4.269419, 4.096471, 13.826757], [4.269419, 4.096471, 16.840873], [4.269419, 4.096471, 19.854989], [-1.211602, 8.037995, 13.826757], [-1.211602, 8.037995, 16.840873], [-1.211602, 8.037995, 19.854989], [1.428051, 8.178456, 10.812641], [1.428051, 8.178456, 13.826757], [1.428051, 8.178456, 16.840873], [1.428051, 8.178456, 19.854989], [-1.274304, 12.095713, 13.826757], [-1.274304, 12.095713, 16.840873], [-1.274304, 12.095713, 19.854989], [3.043526, 4.144857, 12.319699], [3.043526, 4.144857, 15.333815], [3.043526, 4.144857, 18.347931], [0.014292, 7.989609, 12.319699], [0.014292, 7.989609, 15.333815], [0.014292, 7.989609, 18.347931], [0.014292, 7.989609, 0.0], [1.406883, 1.922376, 10.812641], [1.406883, 1.922376, 13.826757], [1.406883, 1.922376, 16.840873], [1.406883, 1.922376, 19.854989], [1.650934, 10.212089, 13.826757], [1.650934, 10.212089, 16.840873], [1.650934, 10.212089, 19.854989], [4.401121, 1.091081, 12.319699], [4.401121, 1.091081, 15.333815], [4.401121, 1.091081, 18.347931], [-1.343304, 11.043385, 12.319699], [-1.343304, 11.043385, 15.333815], [-1.343304, 11.043385, 18.347931], [-1.343304, 11.043385, 0.0], [0.049287, 4.976152, 10.812641], [0.049287, 4.976152, 13.826757], [0.049287, 4.976152, 16.840873], [0.049287, 4.976152, 19.854989], [3.00853, 7.158314, 13.826757], [3.00853, 7.158314, 16.840873], [3.00853, 7.158314, 19.854989]]}, "structure_after_relaxing_A": {"symbols": ["O", "O", "O", "O", "O", "O", "O", "O", "O", "O", "O", "O", "O", "O", "O", "O", "O", "O", "O", "O", "O", "O", "O", "O", "O", "O", "O", "O", "O", "O", "O", "O", "O", "O", "O", "O", "O", "O", "O", "O", "O", "O", "In", "In", "In", "In", "In", "In", "In", "Al", "Al", "Al", "Al", "Al", "Al", "Al", "Al", "Al", "Al", "Al", "Ga", "Ga", "Ga", "Ga", "Ga", "Ga", "Ga", "Ga", "Ga", "Ga", "O", "O", "O", "O", "O", "O", "O", "O", "O", "O", "O", "O", "O", "O", "O", "O", "O", "O", "O", "O", "O", "O", "O", "O", "O", "O", "O", "O", "O", "O", "O", "O", "O", "O", "O", "O", "O", "O", "O", "O", "O", "O", "Ga", "Ga", "Ga", "Ga", "Ga", "Ga", "Ga", "Ga", "Ga", "Ga", "Ga", "Ga", "Ga", "Ga", "Ga", "Ga", "Ga", "Ga", "Ga", "Ga", "Ga", "Ga", "Ga", "Ga", "Ga", "Ga", "Ga", "Ga"], "cell": [[5.843, 0.0, 0.0], [-2.785182, 12.134466, 0.0], [0.0, 0.0, 21.362047]], "positions": [[0.135998, 1.832419, 0.103057], [0.154928, 1.78386, 3.107154], [0.156553, 1.780875, 6.178652], [0.12925, 1.828916, 9.192488], [2.770257, 1.898216, 3.086075], [2.770455, 1.880979, 6.178652], [2.79333, 1.921478, 9.227704], [0.15506, 6.035537, 0.024916], [0.187853, 5.910785, 3.108109], [0.160656, 5.903106, 6.178652], [0.133073, 5.876865, 9.263727], [2.964821, 6.264203, 3.068684], [2.922515, 6.222724, 6.178652], [2.934706, 6.260648, 9.266873], [0.270531, 10.091171, 0.071841], [0.333501, 10.222854, 3.09575], [0.339888, 10.239268, 6.178652], [0.327762, 10.196385, 9.262178], [2.842844, 10.290557, 3.099418], [2.839329, 10.331054, 6.178652], [2.839057, 10.270779, 9.243732], [4.338182, 0.066904, 1.583353], [4.353177, 0.104143, 4.633989], [4.347169, 0.081087, 7.705428], [1.509959, 3.768848, 1.541093], [1.488646, 3.723002, 4.633989], [1.51008, 3.735282, 7.733504], [1.568801, 3.87444, 10.891305], [4.396055, 4.008703, 1.537379], [4.35966, 3.972477, 4.633989], [4.352115, 3.976103, 7.738142], [-1.208842, 8.13087, 1.406053], [-1.295361, 8.178951, 4.633989], [-1.28907, 8.185091, 7.739449], [-1.248709, 8.103258, 10.950524], [1.508233, 8.343347, 1.472394], [1.567561, 8.394303, 4.633989], [1.547954, 8.382356, 7.732869], [-1.285525, 12.103304, 1.559597], [-1.289846, 12.094337, 4.633989], [-1.28923, 12.09894, 7.726348], [-1.274159, 12.075073, 10.791567], [3.040177, 4.092384, -0.029725], [2.99799, 4.087165, 3.073482], [2.984596, 4.045215, 6.178652], [3.019329, 4.104498, 9.320408], [0.071599, 8.048204, 3.055499], [0.086758, 8.065407, 6.178652], [0.058902, 8.017132, 9.317798], [1.33233, 1.809632, 1.597808], [1.306694, 1.776516, 4.633989], [1.3255, 1.796453, 7.691722], [1.67201, 10.324076, 1.586666], [1.713307, 10.384238, 4.633989], [1.702142, 10.351384, 7.707455], [1.670062, 10.303035, 10.754449], [4.378307, 1.021907, 0.085696], [4.37052, 1.017015, 3.101758], [4.373622, 1.010525, 6.178652], [4.371228, 1.012876, 9.217596], [-1.33606, 11.098641, 3.094238], [-1.327691, 11.105363, 6.178652], [-1.338891, 11.076355, 9.248944], [0.08327, 4.961047, 1.528191], [0.054679, 4.89508, 4.633989], [0.060292, 4.882435, 7.717555], [3.028621, 7.28198, 1.514351], [3.012977, 7.237094, 4.633989], [3.011141, 7.252559, 7.717084], [3.006452, 7.2105, 10.853702], [0.174332, 1.912372, 12.295961], [0.18099, 1.970762, 15.333815], [0.181463, 1.913665, 18.358951], [2.810835, 2.079798, 12.328584], [2.820642, 2.111223, 15.333815], [2.811102, 2.094297, 18.352182], [2.795618, 1.924702, 0.073429], [0.139248, 6.064437, 12.319309], [0.118287, 6.02848, 15.333815], [0.147252, 6.068538, 18.328005], [2.926473, 6.08823, 12.313898], [2.93953, 6.105985, 15.333815], [2.944726, 6.119046, 18.366541], [2.946929, 6.219362, 0.027854], [0.261823, 10.073414, 12.274456], [0.237175, 10.023243, 15.333815], [0.242611, 10.041253, 18.353088], [2.831573, 10.249709, 12.241586], [2.876828, 10.163704, 15.333815], [2.863094, 10.180071, 18.374424], [2.843627, 10.252756, 0.106907], [4.341678, 0.051319, 10.719255], [4.326051, 0.047365, 13.817439], [4.332121, 0.038752, 16.840873], [4.334987, 0.082855, 19.939091], [1.622999, 3.950438, 13.833145], [1.629766, 3.95601, 16.840873], [1.564936, 3.900443, 19.778223], [4.318311, 4.039392, 10.958639], [4.278564, 4.103315, 13.854392], [4.269419, 4.096471, 16.840873], [4.352224, 4.072438, 19.711499], [-1.217949, 8.053964, 13.846811], [-1.211602, 8.037995, 16.840873], [-1.184411, 8.075289, 19.841762], [1.504074, 8.311276, 10.889454], [1.43944, 8.196169, 13.828352], [1.428051, 8.178456, 16.840873], [1.442246, 8.227722, 19.86834], [-1.281219, 12.07692, 13.820511], [-1.274304, 12.095713, 16.840873], [-1.281755, 12.056456, 19.872304], [3.032089, 4.095486, 12.381197], [3.043526, 4.144857, 15.333815], [3.035601, 4.121727, 18.307859], [0.039292, 8.0475, 12.371974], [0.014292, 7.989609, 15.333815], [0.026742, 8.024932, 18.331831], [0.059665, 8.057812, -0.032693], [1.342104, 1.8489, 10.744185], [1.397465, 1.892658, 13.808641], [1.406883, 1.922376, 16.840873], [1.34082, 1.851956, 19.908751], [1.66246, 10.243034, 13.803737], [1.650934, 10.212089, 16.840873], [1.663045, 10.271528, 19.908381], [4.382518, 1.058419, 12.271337], [4.401121, 1.091081, 15.333815], [4.383269, 1.073358, 18.375978], [-1.349145, 11.038352, 12.300646], [-1.343304, 11.043385, 15.333815], [-1.34786, 11.043085, 18.34754], [-1.342059, 11.054836, 0.053523], [0.049015, 4.948789, 10.859089], [0.052354, 4.989048, 13.821454], [0.049287, 4.976152, 16.840873], [0.066843, 5.02386, 19.829907], [3.012401, 7.149902, 13.821461], [3.00853, 7.158314, 16.840873], [3.027872, 7.215386, 19.848779]]}}, "run_times": ["r²SCAN relaxation of a strained layer in the DFT code, 2 runs (20 atoms): 32 to 48 s each on 16 vCPUs (AMD EPYC).", "r²SCAN bands and permittivity of a strained layer in the DFT code, 2 runs (20 atoms): 87 to 199 s each on 16 vCPUs (AMD EPYC, Intel Xeon).", "r²SCAN, HSE06, dielectric-dependent hybrid and spin–orbit levels of a strained layer in the DFT code, 2 runs (20 atoms): 113 to 121 s each on 16 vCPUs (AMD EPYC).", "r²SCAN relaxation of the superlattice (140 atoms): 199 s on 16 vCPUs (Intel Xeon)."]}